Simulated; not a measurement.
{"formula": "CdGa2Se4", "space_group": "I-4", "property": "surface energy and band edges", "of": {"face": "(1 0 1)", "terminations": ["Se, with Ga at 0.65 Å beneath it as cut", "Cd, with Se at 0.69 Å beneath it as cut"]}, "method": {"name": "r²SCAN+rVV10 on a slab", "program": "dft"}, "notes": ["The cut breaks 5.7 Cd–Se (2.64 Å) and 2.8 Ga–Se (2.42 Å) bonds per nm², for the two new faces together.", "The slab's two sides differ, so its energy and stress are their means, and any pair of numbers is in the order of the terminations.", "The slab is bare and stoichiometric. A learned potential (PET-OMat) chose its cut.", "The remaining notes are on the crystal's structure and ground state.", "The gap in r²SCAN+rVV10 is typically 20 to 30% too narrow, by our tests."], "caution": "Some of these results are doubtful; see the notes after them.", "values": {"mean_surface_energy_J_per_m2": null, "ionisation_energy_eV": null, "electron_affinity_eV": null}, "structure": {"cell": {"a": 5.764, "c": 10.745}, "sites": [["Cd", "2a", 0, 0, 0], ["Ga", "2b", 0, 0, 0.5], ["Ga", "2c", 0, 0.5, 0.25], ["Se", "8g", 0.2399, 0.2251, 0.3611]], "relaxed_in": "r²SCAN+rVV10", "starting_structure": "a measured one from the Crystallography Open Database", "slab": {"atoms": 28, "thickness_A": 20.3, "surface_cell": {"a": 5.76, "b": 6.74, "gamma": 115.3}}}, "ground_state": {"method": "r²SCAN+rVV10", "program": "dft", "energy_above_hull_meV_per_atom": 0, "magnetic_order": "none"}, "notes_on_the_results": {"notes": ["As cut, the slab has an electric field inside, from a polar cut or from charge that passes between its sides, and it wasn't relaxed. Another termination of this face needn't have one. Such a field tilts a slab's levels, and makes its energy depend on its thickness. So its figures are unreliable, and none is given as a value.", "The remaining notes are on the crystal's structure and ground state.", "Only estimates put some other structures of this formula higher, so one may still be lower. They rest partly on a stored DFT result in the DFT code's r²SCAN+D4, shifted by a fit to the scale of the DFT code's r²SCAN+rVV10, and partly on a structure that a learned potential relaxed, and DFT didn't."], "on_the_method": {"known_error": "None applies, since it gives no value."}}, "run_times": {"this_property": ["The learned potential PET-OMat, first guess at the structure, which DFT may not use (7 atoms): 10 s on 4 vCPUs (Intel Xeon).", "The learned potential PET-OMat, screening and relaxations of candidate slabs, 6 runs (at most 128 atoms): from 60 s (1 face) to 3.5 min (13 faces) on 16 vCPUs, summing to 9.6 min.", "r²SCAN+rVV10 single point, 17 runs: from 10 s (7 atoms, 64 k-points) to 15 min (63 atoms, 8 k-points, cell with vacuum) on 4 vCPUs, summing to 35 min.", "r²SCAN+rVV10 single point, 19 runs: from 20 s (7 atoms, 1,296 k-points) to 7.9 min (84 atoms, 35 k-points, cell with vacuum) on 16 vCPUs, summing to 42 min.", "r²SCAN+rVV10 single point, 2 runs: 6 s (14 atoms, 660 k-points) and 18 s (126 atoms, 20 k-points, cell with vacuum) on one H100 GPU.", "r²SCAN+rVV10 relaxation in a fixed cell, 6 runs (cell with vacuum): from 60 s (63 atoms, 6 k-points, 7 steps) to 3.1 min (84 atoms, 4 k-points, 6 steps) on 16 vCPUs, summing to 9.5 min.", "r²SCAN+rVV10 single point with band energies, 3 runs (cell with vacuum): from 1.7 min (42 atoms, 8 k-points, bands at 18 k-points) to 9.5 min (84 atoms, 6 k-points, bands at 17 k-points) on 16 vCPUs, summing to 15 min.", "r²SCAN+rVV10 single point with band energies (7 atoms, 4×4×4 k-mesh, bands at 1 k-point): 5 s on 4 vCPUs (Intel Xeon 6975P-C).", "HSE06 single point (7 atoms, 4×4×4 k-mesh): 20 s on 16 vCPUs (AMD EPYC).", "HSE06 single point, 3 runs (cell with vacuum): from 2.1 min (28 atoms, 6 k-points) to 2.5 min (56 atoms, 2 k-points) on 16 vCPUs (Intel Xeon), summing to 6.9 min.", "Together these used 25 vCPU-hours and 24 s of an H100.", "These runs were for 9 cuts of its faces together."]}}